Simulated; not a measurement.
{"formula": "Fe4ZnC", "space_group": "C2/c", "property": "orbital make-up of the electronic states", "method": {"name": "r²SCAN, with Löwdin's projections of the states", "program": "our DFT code", "known_error": "In our tests on 61 crystals, our DFT code and VASP agreed within 0.05 eV on a centre and 1 point on a share nine times in ten, but another choice of orbitals often changes a share by 10 to 60% of itself, and typically moves a centre by 0.1 eV, or by 0.3 for an early metal's d and 0.7 for a metal's p."}, "notes": ["Our DFT code projects the states on free atoms' orbitals, made orthogonal by Löwdin's method, and our own script averages over energy, so counts and shares are approximate.", "A shell's centre is the mean energy of the middle 80% of its filled states, over all its element's atoms, and its marks are the means around their 10% and 90% points. Its count includes its share of the bonds, so a formally empty shell has one too.", "In our tests against measurement (in arXiv:1505.05245 and arXiv:2007.11150), r²SCAN put the d states of Zn and Cd 1.6 to 3.2 eV too high.", "Energies are from the Fermi level, and states are counted down to −12 eV, or −17 for Zn 3d and C 2p. A shell may have gaps between its marks, so its centre is a mean and needn't be a level. Weight in a distant band can pull a mark far out, and the centre too.", "Densities of states are of both spins, and are converged to about 5%, except beside narrow peaks and in dips. Those at the Fermi level are averaged over about 0.1 eV, so beside a steep edge they take in its tail.", "The rest of the states lies in shells that aren't named, such as most elements' outer s, or in no orbital, as between the atoms. Most metals' empty p shells aren't projected on, so their neighbours' counts and shares take in part of that weight.", "The remaining notes are on the crystal's structure and ground state.", "r²SCAN puts the magnetic metals Cr, Fe and Co too low in energy beside many of their compounds, so one that has been made can seem unstable, most of all where that element is among its competing phases.", "r²SCAN can give a metal moments that are too large, or that the real one lacks, and can choose the wrong order."], "structure": {"cell": {"a": 11.842, "b": 4.66, "c": 4.981, "beta": 106.51}, "sites": [["Fe", "8f", 0.097, 0.0704, 0.9716], ["Fe", "8f", 0.1974, 0.3977, 0.6283], ["Zn", "4e", 0, 0.4259, 0.25], ["C", "4c", 0.25, 0.25, 0]], "relaxed_in": "r²SCAN", "starting_structure": "a calculated one from the Alexandria database"}, "values": {"filled_shells": {"Fe 3d": {"electrons_per_atom": 6.7, "centre_eV": -2.87, "lower_mark_eV": -5.3, "upper_mark_eV": -1.0}, "Zn 3d": {"electrons_per_atom": 10.0, "centre_eV": -7.62, "lower_mark_eV": -8.0, "upper_mark_eV": -7.1}, "C 2p": {"electrons_per_atom": 3.5, "centre_eV": -5.74, "lower_mark_eV": -7.5, "upper_mark_eV": -2.4}}, "states_at_the_fermi_level_per_eV_per_atom": 0.59, "mean_states_per_eV_per_atom_in_ranges_from_the_fermi_level": {"−1.5 to 0 eV": 0.61, "−0.3 to 0 eV": 0.45, "0 to 0.3 eV": 0.66, "0 to 1.5 eV": 0.72}, "shares_at_the_fermi_level_percent": {"Fe 3d": 80, "C 2p": 5, "the rest": 14}, "states_at_the_fermi_level_per_eV_per_atom_of_its_element": {"Fe 3d": 0.71, "Zn 3d": 0.016, "C 2p": 0.18}}, "ground_state": {"method": "r²SCAN", "program": "our DFT code", "energy_above_hull_meV_per_atom": 120, "magnetic_order": "ferromagnetic"}, "notes_on_the_results": {"notes": ["Within 1.5 eV of the Fermi level the density of states, per eV and atom and averaged over about 0.1 eV, is highest (0.95) at +1.05 eV. Within 1.5 eV of the Fermi level it is lowest (0.42) at −0.20 eV."]}, "run_times": {"this_property": ["Our DFT code, r²SCAN single point with density of states (12 atoms, 8×8×8 k-mesh, 3,150-point k-mesh for the density of states, spin-polarised): 2.8 min on 16 vCPUs (AMD EPYC)."]}}